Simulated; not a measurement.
{"formula": "Ni4ZnB", "space_group": "Immm", "property": "plasma frequency and Fermi velocity", "method": {"name": "r²SCAN", "program": "The DFT code and BoltzTraP2 26.3.1", "known_error": "In our tests on 28 metals, its plasma frequencies missed the measured ones by 13% in the median and were mostly too high, most of all in the magnets Fe and FeSn, at 1.7 and 2.6 times the measured."}, "notes": ["BoltzTraP2 interpolated the bands from 766 irreducible k-points. The sums over the Fermi surface are at 300 K, without spin–orbit coupling. The plasma frequency is Drude's, unscreened. All electrons are taken to have one mean free path λ, which isn't calculated. Correlations that make electrons heavier are left out."], "structure": {"cell": {"a": 4.272, "b": 5.155, "c": 11.093}, "sites": [["Ni", "4g", 0, 0.2807, 0], ["Ni", "4i", 0, 0, 0.1777], ["Ni", "8l", 0, 0.2411, 0.3814], ["Zn", "4j", 0.5, 0, 0.3038], ["B", "4e", 0.2985, 0, 0]], "relaxed_in": "r²SCAN", "starting_structure": "a calculated one from the Alexandria database"}, "values": {"plasma_frequency_eV": 3.52, "rms_fermi_velocity_1e5_m_per_s": 3.14, "resistivity_times_mean_free_path_1e-16_ohm_m2": 13.6, "lowest_plasma_frequency_eV": 3.07, "highest_plasma_frequency_eV": 3.97, "resistivity_times_mean_free_path_along_best_axis_1e-16_ohm_m2": 11.0, "resistivity_times_mean_free_path_along_worst_axis_1e-16_ohm_m2": 17.1}, "ground_state": {"method": "r²SCAN", "program": "dft", "energy_above_hull_meV_per_atom": 96, "magnetic_order": "none"}, "notes_on_the_results": {"notes": ["The plasma frequency is 3.97 eV along a, 3.45 along b and 3.07 along c, with a root mean square of 3.52. On their own k-mesh, these sums have 0.49 states per eV and atom at the Fermi level.", "The resistivity times λ is 11.0 × 10⁻¹⁶ Ω m² along a, 14.1 along b and 17.1 along c, with a harmonic mean of 13.6."]}, "run_times": {"this_property": ["r²SCAN single point with band energies, 5 runs (12 atoms, 432 k-points): from 6 s (bands at 112 k-points) to 27 s (bands at 308 k-points) on 16 vCPUs, summing to 82 s.", "BoltzTraP2, band interpolation and Boltzmann transport, 3 runs (12 atoms, 9 bands): from 10 s (308 irreducible k-points) to 14 s (766 irreducible k-points) on 4 vCPUs (AMD EPYC), summing to 36 s.", "Together these used 24 vCPU-minutes."]}}